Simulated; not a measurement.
{"formula": "ScCo2Zn4", "space_group": "I4/mmm", "property": "orbital make-up of the electronic states", "method": {"name": "r²SCAN, with Löwdin's projections of the states", "program": "our DFT code", "known_error": "In our tests on 61 crystals, our DFT code and VASP agreed within 0.05 eV on a centre and 1 point on a share nine times in ten, but another choice of orbitals often changes a share by 10 to 60% of itself, and typically moves a centre by 0.1 eV, or by 0.3 for an early metal's d and 0.7 for a metal's p."}, "notes": ["Our DFT code projects the states on free atoms' orbitals, made orthogonal by Löwdin's method, and our own script averages over energy, so counts and shares are approximate.", "A shell's centre is the mean energy of the middle 80% of its filled states, over all its element's atoms, and its marks are the means around their 10% and 90% points. Its count includes its share of the bonds, so a formally empty shell has one too.", "In our tests against measurement (in arXiv:1505.05245 and arXiv:2007.11150), r²SCAN put the d states of Zn and Cd 1.6 to 3.2 eV too high.", "Energies are from the Fermi level, and states are counted down to −12 eV, or −17 for Sc 3d and Zn 3d. A shell may have gaps between its marks, so its centre is a mean and needn't be a level. Weight in a distant band can pull a mark far out, and the centre too.", "Densities of states are of both spins, and are converged to about 5%, except beside narrow peaks and in dips. Those at the Fermi level are averaged over about 0.1 eV, so beside a steep edge they take in its tail.", "The rest of the states lies in shells that aren't named, such as most elements' outer s, or in no orbital, as between the atoms. Most metals' empty p shells aren't projected on, so their neighbours' counts and shares take in part of that weight.", "The d shell of Sc is wide enough to take in part of the neighbours' states, so its weight in the filled states and at the Fermi level can be too high.", "The remaining notes are on the crystal's structure and ground state.", "r²SCAN puts the magnetic metals Cr, Fe and Co too low in energy beside many of their compounds, so one that has been made can seem unstable, most of all where that element is among its competing phases.", "r²SCAN can give a metal moments that are too large, or that the real one lacks, and can choose the wrong order."], "values": {"filled_shells": {"Sc 3d": {"electrons_per_atom": 2.3, "centre_eV": -2.04, "lower_mark_eV": -6.2, "upper_mark_eV": -0.3}, "Co 3d": {"electrons_per_atom": 7.9, "centre_eV": -2.26, "lower_mark_eV": -4.0, "upper_mark_eV": -0.7}, "Zn 3d": {"electrons_per_atom": 9.9, "centre_eV": -7.49, "lower_mark_eV": -8.0, "upper_mark_eV": -6.9}}, "states_at_the_fermi_level_per_eV_per_atom": 0.43, "mean_states_per_eV_per_atom_in_ranges_from_the_fermi_level": {"−1.5 to 0 eV": 0.75, "−0.3 to 0 eV": 0.52, "0 to 0.3 eV": 0.35, "0 to 1.5 eV": 0.68}, "shares_at_the_fermi_level_percent": {"Co 3d": 47, "Sc 3d": 20, "Zn 3d": 2, "the rest": 32}, "states_at_the_fermi_level_per_eV_per_atom_of_its_element": {"Sc 3d": 0.6, "Co 3d": 0.69, "Zn 3d": 0.012}}, "structure": {"cell": {"a": 6.331, "c": 4.826}, "sites": [["Sc", "2a", 0, 0, 0], ["Co", "4d", 0, 0.5, 0.25], ["Zn", "8h", 0.3049, 0.3049, 0]], "relaxed_in": "r²SCAN", "starting_structure": "a calculated one from the Alexandria database"}, "ground_state": {"method": "r²SCAN", "program": "our DFT code", "energy_above_hull_meV_per_atom": 20, "magnetic_order": "antiferromagnetic"}, "notes_on_the_results": {"notes": ["Within 1.5 eV of the Fermi level the density of states, per eV and atom and averaged over about 0.1 eV, is highest (1.43) at +1.15 eV. Within 1.5 eV of the Fermi level it is lowest (0.25) at +0.40 eV."]}, "run_times": {"this_property": ["Our DFT code, r²SCAN single point with density of states (28 atoms, 8×8×8 k-mesh, 14×14×14 k-mesh for the density of states, spin-polarised): 6.0 min on 16 vCPUs (AMD EPYC)."]}}